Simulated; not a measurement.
{"formula": "Ca4Nb2O9", "space_group": "P2_1/c", "property": "point defect", "of": {"defect": "Ca on Nb's site", "site": ["Nb", "4e", 0.3301, 0.5082, 0.1621]}, "method": {"name": "HSE06 supercell at one k-point, with the atoms held where r²SCAN left them after a search in PBEsol, and corrected for its size", "program": "VASP 6.6.1, with our DFT code for the band gap and the permittivities, and pydefect 0.10.1 for the correction", "known_error": "This sort of defect wasn't checked systematically, but donors' levels deeper than 0.1 eV were 0.3 eV from measured ones on average, and anion vacancies' 0.5 eV."}, "notes": ["The remaining notes are on the crystal's structure and ground state.", "In a wide-gap oxide of Ti, V, Nb, Ta, Mo or W, the gap in r²SCAN is typically 0 to 15% below the measured edge of absorption, by our tests."], "caution": "Some of these results are doubtful; see the notes after them.", "values": {"stable_charges": null, "transition_levels": null}, "structure": {"cell": {"a": 9.82, "b": 5.522, "c": 17.049, "beta": 123.98}, "sites": [["Ca", "2a", 0, 0, 0], ["Ca", "2d", 0.5, 0, 0.5], ["Ca", "4e", 0.0449, 0.0204, 0.3917], ["Ca", "4e", 0.2865, 0.5022, 0.7705], ["Ca", "4e", 0.3776, 0.0165, 0.0738], ["Nb", "4e", 0.1768, 0.5103, 0.3371], ["Nb", "4e", 0.3301, 0.5082, 0.1621], ["O", "4e", 0.0474, 0.7005, 0.7502], ["O", "4e", 0.1244, 0.616, 0.4246], ["O", "4e", 0.1714, 0.1699, 0.5515], ["O", "4e", 0.1995, 0.7019, 0.6291], ["O", "4e", 0.2232, 0.0926, 0.7342], ["O", "4e", 0.2636, 0.2096, 0.4026], ["O", "4e", 0.3798, 0.6778, 0.3989], ["O", "4e", 0.4435, 0.6183, 0.1066], ["O", "4e", 0.479, 0.2133, 0.2175]], "relaxed_in": "r²SCAN", "starting_structure": "a calculated one from the Materials Project"}, "ground_state": {"method": "r²SCAN", "program": "our DFT code", "energy_above_hull_meV_per_atom": 0, "magnetic_order": "none"}, "notes_on_the_results": {"notes": ["Charges from +3 to −3 were calculated, in a supercell of 120 atoms whose images lie 11.0 Å apart. There, at one mean-value k-point, away from Γ, VASP relaxed 25 defect structures with PBEsol, and then, with r²SCAN, the best at each charge that the defect held. A relaxation stops, often at its first step in the second functional, once it is predicted to gain under 4 meV more in the first or 8 meV in the second, and that gain is counted. One that runs out of steps may have up to 50 meV left. The size correction (after Kumagai and Oba) uses a static permittivity of 21 to 51 by axis. Of two sites it is on the one that is lowest at a charge of −3, by 0.01 eV in PBEsol. Its other charges were started only there, and on another site its levels may differ.", "VASP then ran HSE06 on seven of the defect's structures and on the perfect cell, with the atoms held. Those are the states that were stable in r²SCAN or might become so, and the hybrid hasn't tested any other charge. The valence-band top is the perfect cell's highest level, moved by r²SCAN's step from its k-point to the true top, and the gap of 4.9 eV is HSE06's by our DFT code.", "Its levels in HSE06 aren't settled, since not every run finished soundly.", "Counting from the valence-band top, the study from r²SCAN's energies, in the same gap, has (+3/+2) at 1.36 eV; (+2/−1) at 1.51 eV; (−1/−3) at 2.15 eV. Not all of that study's levels are settled.", "These further numbers aren't settled. By HSE06's own states, at +3, +2, 0, −1, −2 and −3, (+3/−1) lies 1.59 eV above the valence-band top, and (−1/−3) lies 2.30 eV above the valence-band top."]}, "run_times": {"this_property": ["Our DFT code, r²SCAN single point (60 atoms, 16 k-points): 16 s on 16 vCPUs (AMD EPYC).", "Our DFT code, HSE06 single point with band energies (60 atoms, 8 k-points, bands at 4 k-points): 5.8 min on 32 vCPUs (AMD EPYC).", "Our DFT code, r²SCAN single point with band energies (60 atoms, 30 k-points, bands at 4 k-points): 19 s on 16 vCPUs (AMD EPYC).", "Our DFT code, r²SCAN DFPT Γ-point phonons, permittivity and Born charges with their ground state (60 atoms, 16 k-points, further k-points of its own for the field's response): 6.7 min on 16 vCPUs (AMD EPYC).", "pydefect, finite-size charge corrections, 33 runs: 2 to 4 s each on 4 vCPUs (AMD EPYC), summing to 93 s.", "Its runs, timed or not, include those on the perfect crystal, and the semilocal search for the defect's structures."]}}